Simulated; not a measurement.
{"formula": "Cd4TeSe2S", "space_group": "I-42m", "property": "point defect", "of": {"defect": "F on Te's site"}, "method": {"name": "HSE06 supercell at one k-point, with the atoms held where r²SCAN+rVV10 left them after a search in PBEsol, and corrected for its size", "program": "VASP 6.6.1, with our DFT code for the band gap and the permittivities, and pydefect 0.10.1 for the correction"}, "notes": ["Charges from +1 to −1 were calculated, in a supercell of 48 atoms whose images lie 11.5 Å apart. There, at one mean-value k-point, away from Γ, VASP relaxed eleven defect structures with PBEsol, and then, with r²SCAN+rVV10, the best at each charge that the defect held. A relaxation stops, often at its first step in the second functional, once it is predicted to gain under 4 meV more in the first or 8 meV in the second, and that gain is counted. One that runs out of steps may have up to 50 meV left. The size correction (after Kumagai and Oba) uses a static permittivity of 10.0.", "Only the nearest neighbours are listed, so longer bonds may be left out.", "A shallow level's depth isn't the hybrid's own, since the model takes its mass and permittivity from the study in r²SCAN.", "The remaining notes are on the crystal's structure and ground state.", "Without spin–orbit coupling, a narrow gap in r²SCAN+rVV10 of a compound of Sb, Te, Hg or Tl can be too wide as well as too narrow.", "With spin–orbit coupling a gap in r²SCAN+rVV10 is usually too narrow, so it needn't be nearer the real one than the gap without."], "structure": {"cell": {"a": 6.148, "c": 12.239}, "sites": [["Cd", "8i", 0.2318, 0.2318, 0.6266], ["Te", "2a", 0, 0, 0], ["Se", "4d", 0, 0.5, 0.25], ["S", "2b", 0, 0, 0.5]], "relaxed_in": "r²SCAN+rVV10", "starting_structure": "a calculated one from the Alexandria database"}, "values": {"host_band_gap_eV": 1.56, "stable_charges": [1, 0], "transition_levels": [{"charges": "+1/0", "above_valence_band_eV": 1.54, "below_conduction_band_eV": 0.02, "kind": "shallow donor"}]}, "ground_state": {"method": "r²SCAN+rVV10", "program": "our DFT code", "energy_above_hull_meV_per_atom": 11, "magnetic_order": "none"}, "notes_on_the_results": {"notes": ["VASP then ran HSE06 on three of the defect's structures and on the perfect cell, with the atoms held. Those are the states that were stable in r²SCAN or might become so, and the hybrid hasn't tested any other charge. The valence-band top is the perfect cell's highest level, moved by r²SCAN's step from its k-point to the true top, and the gap of 1.6 eV is HSE06's by our DFT code. These values leave out spin–orbit coupling, which narrows the ground state's gap by 0.12 eV.", "As the Fermi level rises through the gap, the defect's charge goes from +1 to 0. (+1/0) is shallow: no deeper state of its electron was found, and a hydrogen-like model with a calculated band mass of 0.12 free-electron masses binds it by roughly 0.016 eV. No negative state was found to be stable in the gap (though the crossing (+1/−1) lies only 0.16 eV inside the conduction band).", "Counting from the valence-band top, the study from r²SCAN+rVV10's energies, in the same gap, has (+1/−1) at 1.49 eV.", "At a charge of +1, it has 3 Cd at 2.40 Å, where Te had 4 Cd at 2.80 Å (of which 1 Cd is now 3.90 Å away), and lies 0.6 Å off the site."], "on_the_method": {"known_error": "Twenty donors' levels were 0.13 eV from measured ones on average, but the eight deeper than 0.1 eV were 0.3 off and the worst 1.2."}}, "run_times": {"this_property": ["Our DFT code, r²SCAN single point, 2 runs (8 atoms): 5 s (36 k-points) and 15 s (200 k-points) on 4 vCPUs (AMD EPYC).", "Our DFT code, r²SCAN single point with band energies, 2 runs (8 atoms, 36 k-points): 4 s (bands at 3 k-points) and 19 s (bands at 49 k-points) on 4 vCPUs.", "Our DFT code, HSE06 single point (8 atoms, 75 k-points): 49 s on 16 vCPUs (AMD EPYC).", "Our DFT code, r²SCAN single point with band energies (8 atoms, 75 k-points, bands at 4 k-points): 10 s on 4 vCPUs (AMD EPYC).", "Our DFT code, r²SCAN DFPT Γ-point phonons, permittivity and Born charges with their ground state (8 atoms, 5×5×5 k-mesh, 7×7×7 k-mesh for the density and further k-points of its own for the field's response): 66 s on 16 vCPUs (AMD EPYC).", "pydefect, finite-size charge corrections, 11 runs: 2 to 3 s each on 4 vCPUs (AMD EPYC), summing to 25 s.", "Its runs, timed or not, include those on the perfect crystal, and the semilocal search for the defect's structures."]}}